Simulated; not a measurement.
{"formula": "TiCoNi2", "space_group": "P4/mmm", "property": "electric field gradients and quadrupole couplings", "method": {"name": "r²SCAN", "program": "our DFT code", "known_error": "In our tests on 74 crystals, none a known magnet or with a U, 83 quadrupole couplings lay typically 10% from the measured ones, but small ones can be far off, and in four salts with nearly degenerate d orbitals Fe's Mössbauer splittings were mostly 1.6 to 3 times too large."}, "notes": ["The gradients are for atoms at rest. Vzz is the tensor's principal value of largest size. A coupling is the size of eQVzz/h, for the isotope's tabulated quadrupole moment Q (Stone, IAEA, INDC(NDS)-0833, 2021).", "The gradient at Ni is less sure than the known error says. In our repeats of gradients over 0.3 × 10²¹ V/m² that passed our other checks, our DFT code's and VASP's sizes differed by over a quarter at 17 of 48 sites of Ni and 12 of 44 of Ir, against 4% of all others.", "The gradients are those of the magnetic state, whose order, uneven filling of the orbitals or slight distortion can give a site a gradient or an asymmetry that the structure's symmetry forbids. Where it makes a site's atoms differ, the largest is given. An NQR line leaves out the hyperfine field of that order, which would split it.", "The remaining notes are on the crystal's structure and ground state.", "r²SCAN puts the magnetic metals Cr, Fe and Co too low in energy beside many of their compounds, so one that has been made can seem unstable, most of all where that element is among its competing phases.", "r²SCAN can give a metal moments that are too large, or that the real one lacks, and can choose the wrong order."], "caution": "Some of these results are doubtful; see the notes after them.", "structure": {"cell": {"a": 3.524, "c": 3.665}, "sites": [["Ti", "1a", 0, 0, 0], ["Co", "1c", 0.5, 0.5, 0], ["Ni", "2e", 0, 0.5, 0.5]], "relaxed_in": "r²SCAN", "starting_structure": "a calculated one from the Alexandria database"}, "values": {"sites": {"Ti": {"Vzz_1e21_V_per_m2": 0.0}, "Co": {"Vzz_1e21_V_per_m2": -1.48, "asymmetry": 0.0, "Vzz_axis": "along c", "isotope": "59Co", "quadrupole_coupling_size_MHz": 15.0, "highest_NQR_line_MHz": 3.22}, "Ni": {"Vzz_1e21_V_per_m2": 1.65, "asymmetry": 0.2, "isotope": "61Ni", "quadrupole_coupling_size_MHz": 6.47, "highest_NQR_line_MHz": 3.26}}}, "ground_state": {"method": "r²SCAN", "program": "our DFT code", "energy_above_hull_meV_per_atom": 34, "magnetic_order": "ferromagnetic"}, "notes_on_the_results": {"notes": ["By Löwdin's projections, Co's d orbitals hold 7.91 electrons, and dxy + dx²−y² − (dxz + dyz)/2 − dz² is +0.06, with z along the axis of Vzz. These counts move charge from anions to cations, so they compare only between sites with like neighbours, and to about 0.03 electron. A positive imbalance makes Vzz more positive, but uneven p orbitals, which aren't counted, often outweigh it.", "At Ti, Vzz is under 0.005 in size, and is counted as zero.", "At Ni, a coarser mesh of k-points may change the gradient by up to a quarter, or by 0.04 × 10²¹ V/m² where it is small."]}, "run_times": {"this_property": ["Our DFT code, r²SCAN single point with electric field gradients, 2 runs (4 atoms, spin-polarised): 57 s (8,664 k-points) and 70 s (21,504 k-points) on 16 vCPUs (AMD EPYC).", "Our DFT code, r²SCAN single point (4 atoms, 4,704 k-points, spin-polarised): 1.7 min on 4 vCPUs (AMD EPYC).", "Together these used 41 vCPU-minutes."]}}